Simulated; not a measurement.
{"formula": "Y5TeS4", "space_group": "C2/m", "property": "relaxed structure and formation energy", "method": {"name": "r²SCAN", "program": "dft", "known_error": "On compounds other than oxides and halides in our tests, it missed measured formation enthalpies by 0.06 eV per atom and volumes by 1.6% on average. Its competing phases and elements may have used any of our builds. Put on one zero, their energies agreed within 0.13 meV per atom in nine of ten, but about one magnetic run in fifty ended in another state."}, "notes": ["A learned potential took the relaxation's first steps, and DFT finished it. No distortion of lower symmetry was looked for, except any that an order of spins or orbitals brings, so the crystal may be unstable against one.", "The values with spin–orbit coupling rest on a further run, with no atom moved. All the others leave it out.", "The hull is built from a list of measured and predicted phases of these elements, in the same method. Most of those were relaxed by a learned potential and then loosely by DFT, which in a few left the potential's cell as it was.", "In our tests the cohesive energies of 22 transition metals missed by 0.4 eV per atom on average, and a compound carries its elements' errors in proportion.", "The states at the Fermi level are averaged over about 0.1 eV.", "A label such as Y1 counts that element's sites, in the structure's order.", "The formation energy is relative to hcp Y (ferromagnetic in r²SCAN, unlike the real metal; the moments lower that metal by about 40 meV per Y atom), trigonal Te and orthorhombic S₈.", "Our list of phases has no other structure of this formula, so none was compared."], "structure": {"cell": {"a": 13.3, "b": 3.984, "c": 9.844, "beta": 119.65}, "sites": [["Y", "2a", 0, 0, 0], ["Y", "4i", 0.2123, 0, 0.8191], ["Y", "4i", 0.3852, 0, 0.6138], ["Te", "2c", 0, 0, 0.5], ["S", "4i", 0.2051, 0, 0.2924], ["S", "4i", 0.4064, 0, 0.1063]], "relaxed_in": "r²SCAN", "before_relaxation": {"source": "a calculated one from the Alexandria database", "space_group": "C2/m", "cell": {"a": 13.389, "b": 3.985, "c": 9.865, "beta": 119.82}, "sites": [["Y", "2a", 0, 0, 0], ["Y", "4i", 0.2119, 0, 0.8199], ["Y", "4i", 0.3847, 0, 0.6139], ["Te", "2c", 0, 0, 0.5], ["S", "4i", 0.2058, 0, 0.2922], ["S", "4i", 0.4072, 0, 0.1072]]}}, "values": {"formation_energy_eV_per_atom": -2.077, "energy_above_hull_meV_per_atom": 59, "cohesive_energy_eV_per_atom": 5.55, "band_gap_eV": 0.0, "states_at_fermi_level_per_eV_per_atom": 0.46, "unenhanced_sommerfeld_coefficient_mJ_per_K2_per_mol_of_atoms": 1.07, "density_g_per_cm3": 5.13, "volume_Å3_per_atom": 22.67, "magnetic_order": "none", "formation_energy_with_spin_orbit_eV_per_atom": -2.075, "band_gap_with_spin_orbit_eV": 0.0, "states_at_fermi_level_with_spin_orbit_per_eV_per_atom": 0.45, "dimensions_of_bonding": 3, "is_polar": false, "nearest_neighbours_Å": {"Y–S": 2.71, "Y–Te": 3.01}, "neighbours": {"Y1": "6 S (4 at 2.81 and 2 at 2.82 Å) [YS₆ octahedron]", "Y2": "5 S (1 at 2.73, 2 at 2.75 and 2 at 2.85 Å) and 1 Te at 3.01 Å [YS₅Te octahedron, angles 85 to 95°]", "Y3": "4 S (2 at 2.71, 1 at 2.78 and 1 at 2.87 Å) and 2 Te at 3.04 Å [YS₄Te₂ octahedron, angles 82 to 96°]", "Te": "6 Y (2 at 3.01 and 4 at 3.04 Å)", "S1": "6 Y at 2.71 to 2.87 Å", "S2": "6 Y at 2.73 to 2.85 Å"}, "shortest_distances_of_other_pairs_Å": {"Y–Y": 3.73}, "lowest_mixture_of_other_formulas": [{"formula": "YS", "space_group": "Fm-3m", "share_of_atoms": 0.6, "formation_energy_eV_per_atom": -2.264, "structure_is_from": "the Materials Project"}, {"formula": "Y2TeS", "space_group": "P6_3/mmc", "share_of_atoms": 0.4, "formation_energy_eV_per_atom": -1.946, "structure_is_by_analogy": true}], "energy_above_that_mixture_meV_per_atom": 59}, "notes_on_the_results": {"notes": ["Through its 6 S, Y1 shares edges with 12 Y, and corners with 6 Y (Y–S–Y 169 to 173°). Through its 1 Te and 5 S, Y2 shares edges with 12 Y, and corners with 6 Y (Y–S/Te–Y 173 to 180°). Through its 2 Te and 4 S, Y3 shares edges with 12 Y, and corners with 6 Y (Y–S/Te–Y 169 to 180°).", "No lower state came from starting with parallel spins."]}, "run_times": {"relaxation_and_ground_state": ["The learned potential PET-MAD, first guess at the structure, which DFT may not use (10 atoms): 12 s on 4 vCPUs (Intel Xeon).", "r²SCAN single point, 2 runs (10 atoms): 10 s (144 k-points, light settings) and 19 s (48 k-points, spin-polarised) on 4 vCPUs (AMD EPYC).", "r²SCAN single point, 3 runs (10 atoms): from 9 s (432 k-points) to 11 s (144 k-points, spin-polarised, light settings) on 16 vCPUs (AMD EPYC), summing to 30 s.", "r²SCAN relaxation, 2 runs (10 atoms): 11 s (200 k-points, 6 steps) and 21 s (432 k-points, 5 steps) on 16 vCPUs (AMD EPYC).", "r²SCAN single point with band energies (10 atoms, 200 k-points, bands at 283 k-points): 13 s on 16 vCPUs (AMD EPYC).", "r²SCAN single point with density of states (10 atoms, 108 k-points, 864-point k-mesh for the density of states): 13 s on 16 vCPUs (AMD EPYC).", "r²SCAN+SOC single point with density of states (10 atoms, 108 k-points, 864-point k-mesh for the density of states): 42 s on 16 vCPUs (AMD EPYC).", "Together these used 37 vCPU-minutes."]}}